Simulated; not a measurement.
{"material": "Bi(0001) on VC(001) (rock salt structure)", "family": "metal films on conducting carbides and nitrides", "design": {"metal": "Bi(0001)", "substrate": "VC(001)"}, "interface": "Bi(0001) on VC(001) (rock salt structure)", "metal_structure": "α-arsenic", "model": "A clean film on a clean face, at 0 K. It is strained to a common cell with at least six of its atoms to a layer, and never to a smaller one or a multiple of that, even where the two lattices match, so it usually meets the face at many different sites. The work of adhesion is the work to part them, or twice the metal's surface energy if that is less. The contact angle follows from it by the Young–Dupré equation.", "method": "r²SCAN+rVV10 with PAW at 450 eV, in the DFT code. The learned potential PET-MAD searched for the face's reconstruction and the film's placing, and DFT relaxed the lowest that it found, with the ceramic's lower half held and the film's outer layers rigid. There is no dipole correction. Each material's crystal and surface energy, and an insulator's band edges, were calculated once beforehand, and aren't among this design's timed runs.", "check_against_measurements": {"summary": "The work of adhesion was compared with published wetting, mostly read at second hand (Samsonov 1980, Xiao 1996, Nicholas 1998, Frage 2002, and others). Nearly all is of liquid drops, whose works were divided by 0.78, the median ratio of the liquids' measured tensions to the calculated surface energies. Only six pairs on these crystals were scored, too few for a verdict. Changes between Ag, Cu, Co and Ni on TiN were 0.89 J/m² off, against 1.68 for predicting none. The one change of substrate was 2.7 J/m² off, against a single doubtful angle for Co on ZrN, so the least change is supported only for a change of metal. On TiN and TiC, Ag, Cu, Co and Sn came out 0.5 to 1.2 J/m² too high. Pairs that reacted in the laboratory or were disputed were left out, though some are allowed here, such as Co on TiC. The angle was not scored, and the height is unchecked. Those six are all on the rock salt structure. Two that were found later, Cu on Mo₂C and Ag on Ti₂SnC, were missed by 0.1 and 0.2 J/m². The second was calculated to wet fully, so its value is just twice silver's surface energy. The other structures are unchecked, as are films of Sb, Bi and compounds.", "properties": {"work of adhesion": {"bar": "missed, with an error in a change of 1.30 J/m² where at most 0.45 was allowed, on 4 independent changes where 8 were needed", "least_change_taken_as_resolved": "1.5 J/m²"}}}, "warnings": ["There is no spin–orbit coupling, which weakens the bonds of metallic bismuth, and lowers the conduction edge of a compound of lead or bismuth."], "work_of_adhesion_J_per_m2": 0.62, "work_to_part_J_per_m2": 0.63, "work_to_part_before_sides_relax_J_per_m2": 0.66, "work_to_part_by_PET_MAD_J_per_m2": 0.21, "contact_angle_degrees": 0, "metal_surface_energy_J_per_m2": 0.31, "ceramic_surface_energy_mean_of_both_faces_J_per_m2": 1.71, "first_layer_above_highest_ceramic_atom_angstrom": 2.78, "first_layer_to_nearest_ceramic_atom": {"Bi–C": {"least_angstrom": 2.85, "mean_angstrom": 3.1}, "Bi–V": {"least_angstrom": 3.03, "mean_angstrom": 3.12}}, "in_the_top_angstrom_of_a_cell_of_the_bare_face": "1 C and 1 V", "area_angstrom2": 102.8, "film_principal_strains": [0.0179, -0.0494], "angle_as_laid_between_film_shortest_in_plane_bond_and_face_shortest_repeat_degrees": 0.0, "k_mesh": [3, 2, 1], "crystals": ["Bi is indexed in R-3m, with a = 4.521 Å, c = 12.034 Å, as DFT relaxed it. It started from the Crystallography Open Database's entry 9009658, which PET-MAD relaxed first."], "structure_relaxed_by_PET_MAD": {"cell_angstrom": [[-8.779, 0.0, 0.0], [-2.926, -11.705, 0.0], [0.0, 0.0, 30.348]], "elements": ["C", "C", "C", "C", "C", "C", "C", "C", "C", "C", "C", "C", "V", "V", "V", "V", "V", "V", "V", "V", "V", "V", "V", "V", "C", "C", "C", "C", "C", "C", "C", "C", "C", "C", "C", "C", "V", "V", "V", "V", "V", "V", "V", "V", "V", "V", "V", "V", "C", "C", "C", "C", "C", "C", "C", "C", "C", "C", "C", "C", "V", "V", "V", "V", "V", "V", "V", "V", "V", "V", "V", "V", "C", "C", "C", "C", "C", "C", "C", "C", "C", "C", "C", "C", "V", "V", "V", "V", "V", "V", "V", "V", "V", "V", "V", "V", "Bi", "Bi", "Bi", "Bi", "Bi", "Bi", "Bi", "Bi", "Bi", "Bi", "Bi", "Bi", "Bi", "Bi", "Bi", "Bi", "Bi", "Bi", "Bi", "Bi", "Bi", "Bi", "Bi", "Bi", "Bi", "Bi", "Bi", "Bi", "Bi", "Bi", "Bi", "Bi", "Bi", "Bi", "Bi", "Bi"], "positions_angstrom": [[-7.316, -7.316, 5.5], [-7.316, -4.39, 5.5], [-7.316, -1.464, 5.5], [-4.39, -7.316, 5.5], [-4.39, -4.39, 5.5], [-4.39, -1.464, 5.5], [-7.316, -10.242, 5.5], [-10.242, -7.316, 5.5], [-1.464, -4.39, 5.5], [-1.464, -1.464, 5.5], [-4.39, -10.242, 5.5], [-10.242, -10.242, 5.5], [-8.779, -8.779, 5.676], [-8.779, -5.853, 5.676], [-8.779, -2.926, 5.676], [-5.853, -8.779, 5.676], [-5.853, -5.853, 5.676], [-5.853, -2.926, 5.676], [-5.853, -0.0, 5.676], [-2.927, -8.779, 5.676], [-2.927, -5.853, 5.676], [-2.927, -2.926, 5.676], [-2.927, -0.0, 5.676], [-0.0, -0.0, 5.676], [-8.779, -8.778, 7.616], [-8.779, -5.852, 7.616], [-8.779, -2.926, 7.616], [-5.852, -8.778, 7.616], [-5.852, -5.852, 7.616], [-5.852, -2.926, 7.616], [-5.852, 0.0, 7.616], [-2.926, -8.778, 7.616], [-2.926, -5.852, 7.616], [-2.926, -2.926, 7.616], [-2.926, 0.0, 7.616], [-0.0, 0.0, 7.616], [-7.316, -7.316, 7.616], [-7.316, -4.389, 7.616], [-7.316, -1.463, 7.616], [-4.389, -7.316, 7.616], [-4.389, -4.389, 7.616], [-4.389, -1.463, 7.616], [-7.316, -10.242, 7.616], [-10.242, -7.316, 7.616], [-1.463, -4.389, 7.616], [-1.463, -1.463, 7.616], [-4.389, -10.242, 7.616], [-10.242, -10.242, 7.616], [-7.315, -7.315, 9.674], [-7.313, -4.388, 9.677], [-7.314, -1.465, 9.686], [-4.389, -7.317, 9.673], [-4.387, -4.386, 9.681], [-4.391, -1.466, 9.685], [-7.312, -10.25, 9.68], [-10.24, -7.319, 9.673], [-1.464, -4.385, 9.68], [-1.46, -1.466, 9.685], [-4.391, -10.249, 9.68], [-10.241, -10.245, 9.675], [-8.782, -8.791, 9.644], [-8.77, -5.838, 9.648], [-8.777, -2.926, 9.661], [-5.852, -8.781, 9.633], [-5.856, -5.836, 9.658], [-5.85, -2.931, 9.664], [-5.853, -0.001, 9.659], [-2.924, -8.79, 9.648], [-2.931, -5.845, 9.64], [-2.931, -2.91, 9.669], [-2.926, -0.018, 9.663], [-0.001, 0.0, 9.659], [-8.765, -8.77, 11.803], [-8.795, -5.866, 11.803], [-8.774, -2.933, 11.823], [-5.856, -8.774, 11.807], [-5.843, -5.864, 11.815], [-5.86, -2.934, 11.828], [-5.86, 0.01, 11.818], [-2.937, -8.77, 11.806], [-2.918, -5.864, 11.794], [-2.925, -2.931, 11.833], [-2.928, 0.008, 11.83], [0.008, 0.01, 11.823], [-7.317, -7.318, 11.598], [-7.311, -4.395, 11.635], [-7.319, -1.466, 11.613], [-4.39, -7.315, 11.598], [-4.395, -4.386, 11.621], [-4.39, -1.466, 11.647], [-7.319, -10.256, 11.607], [-10.243, -7.317, 11.597], [-1.46, -4.38, 11.606], [-1.465, -1.466, 11.65], [-4.386, -10.252, 11.612], [-10.244, -10.237, 11.629], [-9.706, -1.34, 14.896], [-12.12, -5.155, 14.832], [-14.495, -9.109, 14.793], [-13.902, -1.338, 14.888], [-16.418, -5.16, 14.802], [-10.14, -9.295, 14.817], [-12.384, -10.464, 16.52], [-11.831, -2.686, 16.619], [-14.308, -6.529, 16.477], [-16.699, -10.451, 16.494], [-16.228, -2.616, 16.454], [-9.906, -6.597, 16.319], [-7.037, -0.155, 19.224], [-9.476, -4.057, 19.224], [-11.914, -7.958, 19.224], [-11.426, -0.155, 19.224], [-13.865, -4.057, 19.224], [-16.304, -7.958, 19.224], [-9.313, -1.456, 20.837], [-11.752, -5.357, 20.837], [-14.19, -9.259, 20.837], [-13.702, -1.456, 20.837], [-16.141, -5.357, 20.837], [-9.801, -9.259, 20.837], [-12.077, -10.559, 23.235], [-11.589, -2.756, 23.235], [-14.028, -6.658, 23.235], [-16.466, -10.559, 23.235], [-15.978, -2.756, 23.235], [-9.638, -6.658, 23.235], [-7.037, -0.155, 24.848], [-9.476, -4.057, 24.848], [-11.914, -7.958, 24.848], [-11.426, -0.155, 24.848], [-13.865, -4.057, 24.848], [-16.304, -7.958, 24.848]]}, "structure_relaxed_by_DFT": {"cell_angstrom": [[-8.779, 0.0, 0.0], [-2.926, -11.705, 0.0], [0.0, 0.0, 30.348]], "elements": ["C", "C", "C", "C", "C", "C", "C", "C", "C", "C", "C", "C", "V", "V", "V", "V", "V", "V", "V", "V", "V", "V", "V", "V", "C", "C", "C", "C", "C", "C", "C", "C", "C", "C", "C", "C", "V", "V", "V", "V", "V", "V", "V", "V", "V", "V", "V", "V", "C", "C", "C", "C", "C", "C", "C", "C", "C", "C", "C", "C", "V", "V", "V", "V", "V", "V", "V", "V", "V", "V", "V", "V", "C", "C", "C", "C", "C", "C", "C", "C", "C", "C", "C", "C", "V", "V", "V", "V", "V", "V", "V", "V", "V", "V", "V", "V", "Bi", "Bi", "Bi", "Bi", "Bi", "Bi", "Bi", "Bi", "Bi", "Bi", "Bi", "Bi", "Bi", "Bi", "Bi", "Bi", "Bi", "Bi", "Bi", "Bi", "Bi", "Bi", "Bi", "Bi", "Bi", "Bi", "Bi", "Bi", "Bi", "Bi", "Bi", "Bi", "Bi", "Bi", "Bi", "Bi"], "positions_angstrom": [[-7.316, -7.316, 5.5], [-7.316, -4.39, 5.5], [-7.316, -1.464, 5.5], [-4.39, -7.316, 5.5], [-4.39, -4.39, 5.5], [-4.39, -1.464, 5.5], [-7.316, -10.242, 5.5], [-10.242, -7.316, 5.5], [-1.464, -4.39, 5.5], [-1.464, -1.464, 5.5], [-4.39, -10.242, 5.5], [-10.242, -10.242, 5.5], [-8.779, -8.779, 5.676], [-8.779, -5.853, 5.676], [-8.779, -2.926, 5.676], [-5.853, -8.779, 5.676], [-5.853, -5.853, 5.676], [-5.853, -2.926, 5.676], [-5.853, -0.0, 5.676], [-2.927, -8.779, 5.676], [-2.927, -5.853, 5.676], [-2.927, -2.926, 5.676], [-2.927, -0.0, 5.676], [-0.0, -0.0, 5.676], [-8.779, -8.778, 7.616], [-8.779, -5.852, 7.616], [-8.779, -2.926, 7.616], [-5.852, -8.778, 7.616], [-5.852, -5.852, 7.616], [-5.852, -2.926, 7.616], [-5.852, 0.0, 7.616], [-2.926, -8.778, 7.616], [-2.926, -5.852, 7.616], [-2.926, -2.926, 7.616], [-2.926, 0.0, 7.616], [0.0, 0.0, 7.616], [-7.316, -7.316, 7.616], [-7.316, -4.389, 7.616], [-7.316, -1.463, 7.616], [-4.389, -7.316, 7.616], [-4.389, -4.389, 7.616], [-4.389, -1.463, 7.616], [-7.316, -10.242, 7.616], [-10.242, -7.316, 7.616], [-1.463, -4.389, 7.616], [-1.463, -1.463, 7.616], [-4.389, -10.242, 7.616], [-10.242, -10.242, 7.616], [-7.314, -7.317, 9.696], [-7.314, -4.385, 9.696], [-7.315, -1.462, 9.712], [-4.39, -7.314, 9.698], [-4.386, -4.385, 9.704], [-4.391, -1.463, 9.698], [-7.315, -10.245, 9.704], [-10.241, -7.312, 9.697], [-1.462, -4.384, 9.707], [-1.461, -1.462, 9.699], [-4.39, -10.244, 9.704], [-10.241, -10.245, 9.692], [-8.791, -8.783, 9.622], [-8.763, -5.847, 9.624], [-8.776, -2.92, 9.638], [-5.849, -8.778, 9.621], [-5.858, -5.836, 9.625], [-5.845, -2.932, 9.642], [-5.85, -0.004, 9.637], [-2.918, -8.789, 9.625], [-2.933, -5.85, 9.625], [-2.932, -2.898, 9.639], [-2.921, -0.028, 9.639], [-0.007, 0.004, 9.639], [-8.766, -8.77, 11.776], [-8.79, -5.86, 11.773], [-8.773, -2.93, 11.787], [-5.858, -8.77, 11.756], [-5.843, -5.86, 11.784], [-5.858, -2.933, 11.795], [-5.855, 0.01, 11.785], [-2.934, -8.772, 11.779], [-2.916, -5.863, 11.763], [-2.923, -2.924, 11.8], [-2.929, 0.005, 11.802], [0.005, 0.011, 11.793], [-7.316, -7.324, 11.602], [-7.313, -4.395, 11.647], [-7.316, -1.463, 11.616], [-4.389, -7.315, 11.602], [-4.38, -4.392, 11.637], [-4.399, -1.461, 11.657], [-7.314, -10.242, 11.61], [-10.239, -7.304, 11.604], [-1.463, -4.384, 11.613], [-1.453, -1.46, 11.659], [-4.397, -10.236, 11.627], [-10.24, -10.237, 11.648], [-9.657, -1.396, 14.645], [-12.106, -5.159, 14.562], [-14.392, -9.189, 14.569], [-13.846, -1.392, 14.632], [-16.346, -5.245, 14.549], [-10.11, -9.359, 14.555], [-12.304, -10.558, 16.304], [-11.775, -2.722, 16.376], [-14.228, -6.598, 16.239], [-16.64, -10.508, 16.218], [-16.167, -2.674, 16.183], [-9.88, -6.637, 16.003], [-7.098, -0.147, 18.736], [-9.536, -4.049, 18.736], [-11.975, -7.95, 18.736], [-11.487, -0.147, 18.736], [-13.926, -4.049, 18.736], [-16.364, -7.95, 18.736], [-9.374, -1.448, 20.349], [-11.812, -5.349, 20.349], [-14.251, -9.251, 20.349], [-13.763, -1.448, 20.349], [-16.202, -5.349, 20.349], [-9.862, -9.251, 20.349], [-12.138, -10.551, 22.747], [-11.65, -2.748, 22.747], [-14.088, -6.65, 22.747], [-16.527, -10.551, 22.747], [-16.039, -2.748, 22.747], [-9.699, -6.65, 22.747], [-7.098, -0.147, 24.36], [-9.536, -4.049, 24.36], [-11.975, -7.95, 24.36], [-11.487, -0.147, 24.36], [-13.926, -4.049, 24.36], [-16.364, -7.95, 24.36]]}, "work_of_adhesion_is_capped": "The calculated work to part is larger than the metal's own work of cohesion, so the work of adhesion is the latter. The work to part is the interface's, and a margin of under about 0.1 J/m² doesn't settle which would break first.", "run_times": ["search of a film's placings with PET-MAD (132 atoms): 104 s on 16 vCPUs (Intel Xeon).", "r²SCAN+rVV10 relaxation of a slab, 5 runs (36 to 132 atoms): 65 to 486 s each on 16 vCPUs (Intel Xeon)."]}